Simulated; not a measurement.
{"formula": "Ag2BeGeO4", "space_group": "I-4", "property": "refractive index and optical absorption", "method": {"name": "r²SCAN by independent particles, moved to HSE06's gap, without excitons, local fields, phonons or spin–orbit coupling", "program": "dft", "known_error": "In our tests on 54 crystals with direct gaps over 1.2 eV, it missed the refractive index measured below the gap by 3% on average, while Abbe numbers were about a quarter too high, and absorption near the edge was often only half the measured."}, "notes": ["The onsets share the error of HSE06's gap. In our tests on 80 compounds of Cu or Ag, HSE06 missed the measured gap by 0.35 eV on average, and was usually too narrow.", "The remaining notes are on the crystal's structure and ground state.", "r²SCAN puts Cu's and Ag's filled d levels too high, so such a compound's gap is typically 0.8 to 1.5 eV too narrow, and can close."], "caution": "Some of these results are doubtful; see the notes after them.", "values": {"refractive_index_at_long_wavelengths": 1.99, "electronic_permittivity": 3.95, "refractive_index_at_589_nm": 2.06, "refractive_index_at_589_nm_by_polarisation": {"across c": 2.06, "along c": 2.04}, "birefringence_at_long_wavelengths": 0.016, "birefringence_at_589_nm": 0.021, "abbe_number": null, "onset_of_direct_absorption_at_1_per_μm_eV": 2.61, "onset_above_band_gap_eV": 0.4, "onset_of_direct_absorption_at_10_per_μm_eV": 4.64, "direct_absorption_at_589_nm_per_μm": 0, "efficiency_of_an_ideal_solar_cell_0.5_μm_thick_by_direct_absorption_percent": 8.5}, "structure": {"cell": {"a": 4.955, "c": 7.67}, "sites": [["Ag", "2a", 0, 0, 0], ["Ag", "2c", 0, 0.5, 0.25], ["Be", "2b", 0, 0, 0.5], ["Ge", "2d", 0, 0.5, 0.75], ["O", "8g", 0.134, 0.2408, 0.6194]], "relaxed_in": "r²SCAN", "starting_structure": "a calculated one from the Alexandria database"}, "ground_state": {"method": "r²SCAN", "program": "dft", "energy_above_hull_meV_per_atom": 19, "magnetic_order": "none"}, "notes_on_the_results": {"notes": ["Every transition is moved up by 1.20 eV, which makes the least direct gap 2.52 eV, as in HSE06. The band gap in HSE06 is 2.20 eV, and without phonons nothing is absorbed between the two.", "The transition across r²SCAN's least direct gap, at Γ, is weak: its Kane energy 2|p|²/m is 0.36 eV, as a mean over polarisations (0.00 across c and 1.1 along c). The first transition at that point whose mean Kane energy is 1 eV or more lies 2.33 eV higher.", "Some polarisation reaches 1 per μm at 2.53 eV, and at 2.74 eV all of them do, a spread of 0.21 eV. By axis, it is first reached at 2.74 eV across c and 2.53 eV along c.", "Up to 10 eV, the mean ε₂, smoothed, has a peak of 4.3 at 9.6 eV.", "The mean index rises by 0.1001 from 656 to 486 nm, for an Abbe number of 10.6, which doesn't count, since the crystal absorbs at or near those wavelengths.", "Sunlight (AM1.5G) offers 10.5 mA/cm² above the band gap of 2.20 eV, of which a film 500 nm thick on a mirror, with no reflection at its front, absorbs 4.9. With only the radiative loss of a perfect absorber with that gap, a film's efficiency would be 8.5%. That counts only direct absorption. With so indirect a gap a real film also absorbs with a phonon's help, as silicon does, and could be far more efficient."]}, "run_times": {"this_property": ["HSE06 single point (8 atoms, 6×6×6 k-mesh): 14 s on 16 vCPUs (AMD EPYC).", "r²SCAN single point with independent-particle optics, 2 runs (8 atoms, 6×6×6 k-mesh): 7 s (1 k-point for the optics, 11 empty bands) and 80 s (23 empty bands) on 4 vCPUs (AMD EPYC).", "Together these used 9.5 vCPU-minutes."]}}